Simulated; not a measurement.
{"formula": "KNbO3", "space_group": "R3m", "property": "Bader charges", "method": {"name": "r²SCAN, with Bader's analysis of the density", "program": "our DFT code", "known_error": "In our tests on over 100 crystals, our DFT code's and VASP's mean charges of an element differed by 0.01 e in the median, and by about 0.3 e at most, in perchlorates, where our DFT code's match a calculation with all the electrons."}, "notes": ["A Bader charge is not an oxidation state: in a salt it's usually smaller, and in an alloy it also counts how the atoms share the space.", "Our own script averages the atoms' charges, and gives any maximum of the density on a bond between two like atoms of a non-metal or metalloid to those atoms.", "The remaining notes are on the crystal's structure and ground state.", "The gap in r²SCAN is typically 20 to 30% too narrow, by our tests."], "values": {"mean_charges_e": {"K": 0.84, "Nb": 2.85, "O": -1.23}, "mean_basin_volumes_Å3": {"K": 15.8, "Nb": 9.2, "O": 13.4}}, "structure": {"cell": {"a": 5.68, "c": 6.985}, "sites": [["K", "3a", 0, 0, 0], ["Nb", "3a", 0, 0, 0.4877], ["O", "9b", 0.1656, 0.8344, 0.3499]], "relaxed_in": "r²SCAN", "starting_structure": "a calculated one from the Materials Project"}, "ground_state": {"method": "r²SCAN", "program": "our DFT code", "energy_above_hull_meV_per_atom": 0, "magnetic_order": "none"}, "run_times": {"this_property": ["Our DFT code, r²SCAN single point with Bader charges (5 atoms, 9×9×9 k-mesh): 8 s on 4 vCPUs (AMD EPYC)."]}}